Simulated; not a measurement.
{"subject": "A step of wet etching: the Ge–Si bond of Ge(SiH₃)(OH)₂–SiH₃, attacked in water by H₂O₂ with H₃O⁺, as an oxidant, with 3 further water molecules", "context": "The cluster is a free molecule that stands for one site of SiGe, with no lattice to hold it. The etchant is met in acid peroxide baths. Clusters and etchants are crossed systematically, so this needn't be a workable etch, and one step's rate isn't a film's etch rate.", "cluster_smiles": "[OH][Ge:1]([OH])([SiH3])[SiH3:2]", "etchant_smiles": "[OH:3][OH:4].[OH3+]", "numbered_atoms": "1 is the centre, 2 leaves it, and 3 or an atom like it attacks, and parts from 4. Protons on N, O, S and halogens are free to move, so the names are of the starting forms.", "total_charge": 1, "method": {"search": "A learned potential (OrbMol-v2), with a correction for the solvent that we fitted to DFT, searched at random for the complexes, intermediates and saddles, with protons passing directly or by way of the other molecules. It kept only paths on which the named etchant breaks the named bond, though a water may bind the centre too, and which leave the cluster's other bonds whole. So an attack by another of the molecules, on another bond or on a capping group may be faster. Most of that search ran on a quicker network that we taught to copy the potential, which then refined the lowest. A further search sought only a 1,2-shift, in which the oxidant's O binds one end of the bond, and the other end moves on to it as the oxidant splits. All structures are closed shells, so no path by way of radicals, or of the solid's own electrons and holes, was searched.", "structures_and_vibrations": "B3LYP-D4 in PySCF, in a C-PCM continuum of water with SMD's radii (but at least 2 Å for metals), then converged the lowest candidates, followed each saddle downhill to both its ends by relaxations in short steps, and gave the vibrations, by differences of its forces. Its basis is def2-SVP on H to F, and def2-TZVP on heavier atoms without the main groups' f functions, with diffuse functions on N, chalcogens and halogens. Every structure, vibration and energy here is from DFT or beyond. ", "energies": "Final energies are single points by PySCF, in the def2-TZVPD basis with density fitting, in SMD's continuum of water at 25 °C, with SMD18's radii for Br and I and at least 2 Å for each metal. Elements past Kr have def2's scalar-relativistic core potentials, and there is no other relativity, no spin–orbit coupling and no counterpoise correction. The second continuum is C-PCM, with 1.2 times the van der Waals radii (1.32 Å for H, and at least 2.4 Å for metals) and no surface tensions. The values in a vacuum are on the same structures. There most ions with two or more negative charges don't bind their last electrons, which only the basis holds in. CCSD(T) is a composite estimate of its basis limit in a vacuum, with ωB97M-V's solvation energy added: Hartree–Fock in quadruple zeta, MP2's correlation extrapolated from triple and quadruple zeta (both by PySCF), and Psi4's DLPNO-CCSD(T) less its local MP2 in triple zeta, with its normal cut-offs, but for a tight one on pairs and looser ones on triples. The bases are jun-cc-pV(n+d)Z for H, B to F and Al to Cl, cc-pwCVnZ for the d block, and aug-cc-pwCVnZ less its highest diffuse shell for the heavier p block, with core potentials from Cu on. The d block's outer cores and the heavier p block's d shells are correlated, and other cores are frozen. On 14 small reactions of ours, the local approximation was 0.014 eV (0.6% of their mean size) from canonical CCSD(T) on average, and at most 0.04 eV (3%), and bound every complex a little too weakly.", "charges_and_bond_orders": "Charges, Wiberg's bond orders (both in intrinsic atomic orbitals) and frontier levels are ωB97M-V's in SMD. Atoms are numbered by their lines in that point's own structure, and angles are in degrees.", "free_energies": "A free energy adds to each method's energy the zero-point and thermal terms of a rigid rotor and harmonic oscillator, with Grimme's free-rotor entropy for soft modes, at 1 mol/L. Each state is the lowest arrangement that was found for it, with no symmetry number or entropy of conformers, so values are for one bond. Changes of conformer and of hydrogen bonds, the moves of protons away from an intermediate's centre or within the reactants' and products' complexes, and a metal's uptake of water are all taken to be fast.", "barriers_and_rates": "The barrier is the largest rise in free energy along the path, from the separate reactants, their complex, or any intermediate that is reached before that rise's top. B3LYP-D4, with estimated thermal terms, judges which minima off the path are so reached. But where such a minimum seemed deep enough to raise the barrier, and its way in lay within about 30 kJ/mol of that top, ωB97M-V at 25 °C settles it for all methods. Every method's barrier is along the path that is lowest by ωB97M-V, which needn't be its own lowest. Rates are Eyring's, with no tunnelling or recrossing. The continuum is that of pure water at 25 °C at every temperature, which is a rough stand-in for a hot or concentrated bath, and its own entropy is counted in the energy. Bringing molecules together costs a gas's entropy here, so a barrier from the separate reactants probably grows too fast with temperature, by roughly 15 kJ/mol in 100 K, and these rates give no reliable activation energy."}, "known_errors": "These calculations missed their check against measurements, in every method. On 31 measured rates of molecules in water, ωB97M-V's barriers are 13 kJ/mol (17%) off on average, which is over a hundredfold in rate. It orders 49 of 53 clearly different pairs of molecules' rates rightly, but its differences are about as far off as the measured ones are large. Against 19 etch rates of Si, Ge and their compounds, each taken as one site's barrier, it's 27 kJ/mol (30%) off, and orders only 16 of 21 clear pairs rightly, so it doesn't predict selectivities. Its 22 activation energies are 30 kJ/mol (51%) too low on average. No molecule tested an oxidation, fluoride's attack on Si, or any bond of Si or Ge but Si–O, and nothing tested HfO₂, ZrO₂, a low-k film or any III–V compound but AlN. For bonds of Ge, ωB97M-V rightly makes SiGe slower than Si in TMAH, but with a barrier 40 kJ/mol (46%) too high. That of Ge in H₂O₂ is 57 (83%) too high, which wrongly makes it slower than Si there, though it really etches far faster. In our oxidations by peroxides, ωB97M-V is on average 14 kJ/mol (about 12% of the barrier) above CCSD(T) at 100 highest saddles whose O–O is over 1.7 Å, by up to 49, but on average level with it at 292 shorter ones. So a barrier with a long O–O is probably too high, and its choice between two mechanisms with unlike O–O lengths is unreliable. The products' complex is the lowest oxidised form that was found, which may lie further steps beyond the last saddle. In our own tests, three new searches in place of the one, with an earlier and less thorough way of following them up, moved 102 barriers by 4 kJ/mol (6%) on average, 13 of them by over 10, and by at most 26. Converging and vibrating the structures again in a triple-zeta basis on every atom moved 21 smaller cases' barriers by 1.2 kJ/mol (1.4%) on average, and by at most 4. The forces leave out the grid's response. Adding it, on a finer grid, moved 34 structures' free energies by 0.3 kJ/mol on average (0.4% of a typical barrier), and by at most 3.", "separate_reactants": {"about": "The zero of every level is the cluster alone at 1 mol/L, and the etchant together with its waters at 1 mol/L, each in the continuum. That leaves out the coming together of H₂O₂ and H₃O⁺ from a dilute bath, whose free energy is +17 kJ/mol by ωB97M-V at 1 mol/L, from three waters round each. The etchant's waters are arranged as in a further search, for forms with fewer hydrogen bonds, whose softer vibrations lower the free energy. ", "cluster": {"centre": "Ge2", "centre's_charge": 0.85, "centre's_neighbours": [{"atoms": "Ge2–Si5", "group": "SiH₃, which leaves", "length_ang": 2.409, "bond_order": 0.93, "charge": 0.41}, {"atoms": "Ge2–O1", "group": "OH", "length_ang": 1.83, "bond_order": 0.74, "charge": -0.89, "hydrogen_bonds_accepted": 0, "angle_from_the_leaving_atom": 109}, {"atoms": "Ge2–O3", "group": "OH", "length_ang": 1.83, "bond_order": 0.74, "charge": -0.89, "hydrogen_bonds_accepted": 0, "angle_from_the_leaving_atom": 110}, {"atoms": "Ge2–Si4", "group": "SiH₃", "length_ang": 2.398, "bond_order": 0.96, "charge": 0.44, "angle_from_the_leaving_atom": 123}], "highest_filled_eV": -9.511, "lowest_empty_eV": 0.824}, "etchant_with_its_waters": {"molecules": "H₂O₂ + H₃O⁺ + 3 H₂O", "highest_filled_eV": -10.837, "imaginary_modes_counted_as_real_per_cm": ["13i"]}}, "mechanism": "oxidation in several steps", "lowest_path_found": [{"point": "the reactants' complex", "molecules": "GeSi₂H₈O₂ + H₂O₂ + H₃O⁺ + 3 H₂O", "free_energy_at_25_C_kJ_per_mol": {"ωB97M-V": 12.5, "PBE0-D3(BJ)": 3.3, "r²SCAN-D4": 2.2, "LC-ωPBE-D3(BJ)": 12.3, "ωB97M-V in C-PCM": 6.3}, "energy_without_thermal_terms_by_ωB97M-V_kJ_per_mol": -54.9, "centre": "Ge2", "centre's_charge": 0.83, "centre's_neighbours": [{"atoms": "Ge2–Si5", "group": "SiH₃, which leaves", "length_ang": 2.405, "bond_order": 0.95, "charge": 0.44}, {"atoms": "Ge2–O1", "group": "OH", "length_ang": 1.848, "bond_order": 0.7, "charge": -0.82, "hydrogen_bonds_accepted": 1, "angle_from_the_leaving_atom": 104}, {"atoms": "Ge2–O3", "group": "OH", "length_ang": 1.826, "bond_order": 0.75, "charge": -0.84, "hydrogen_bonds_accepted": 1, "angle_from_the_leaving_atom": 110}, {"atoms": "Ge2–Si4", "group": "SiH₃", "length_ang": 2.404, "bond_order": 0.95, "charge": 0.44, "angle_from_the_leaving_atom": 124}], "imaginary_modes_counted_as_real_per_cm": ["19i"]}, {"point": "saddle 1", "what": "Between the two ends of its descents, Si5–O6 forms, H12 moves from O9 to O1 and H25 moves from O6 to O9.", "unstable_mode_per_cm": "667i", "that_mode_mostly_changes": ["O1–H12", "O9–H12"], "free_energy_at_25_C_kJ_per_mol": {"ωB97M-V": 76.9, "PBE0-D3(BJ)": 68.3, "r²SCAN-D4": 60.8, "LC-ωPBE-D3(BJ)": 81.3, "ωB97M-V in C-PCM": 73.4}, "energy_without_thermal_terms_by_ωB97M-V_kJ_per_mol": 17.1, "note": "By ωB97M-V, with the thermal terms, it lies under a neighbouring minimum, and so is no barrier from that side.", "centre": "Ge2", "centre's_charge": 0.75, "centre's_neighbours": [{"atoms": "Ge2–Si5", "group": "SiH₃(O), which leaves", "length_ang": 2.441, "bond_order": 0.87, "charge": 0.62}, {"atoms": "Ge2–O1", "group": "OH", "length_ang": 1.867, "bond_order": 0.67, "charge": -0.74, "hydrogen_bonds_accepted": 1, "angle_from_the_leaving_atom": 114}, {"atoms": "Ge2–O3", "group": "OH₂", "length_ang": 1.923, "bond_order": 0.6, "charge": -0.69, "hydrogen_bonds_accepted": 0, "angle_from_the_leaving_atom": 109}, {"atoms": "Ge2–Si4", "group": "SiH₃", "length_ang": 2.42, "bond_order": 0.95, "charge": 0.44, "angle_from_the_leaving_atom": 125}], "other_changing_bonds": [{"atoms": "O1–H12", "length_ang": 1.215, "bond_order": 0.41}, {"atoms": "Si5–O6", "length_ang": 1.945, "bond_order": 0.34}, {"atoms": "O6–H25", "length_ang": 1.543, "bond_order": 0.18}, {"atoms": "O9–H12", "length_ang": 1.196, "bond_order": 0.43}, {"atoms": "O9–H25", "length_ang": 1.029, "bond_order": 0.65}]}, {"point": "intermediate 1", "what": "an intermediate with the bond whole", "molecules": "GeSi₂H₁₁O₄⁺ + 4 H₂O", "free_energy_at_25_C_kJ_per_mol": {"ωB97M-V": 77.3, "PBE0-D3(BJ)": 70.1, "r²SCAN-D4": 66.0, "LC-ωPBE-D3(BJ)": 84.4, "ωB97M-V in C-PCM": 75.1}, "energy_without_thermal_terms_by_ωB97M-V_kJ_per_mol": 14.2, "centre": "Ge2", "centre's_charge": 0.73, "centre's_neighbours": [{"atoms": "Ge2–Si5", "group": "SiH₃(O), which leaves", "length_ang": 2.449, "bond_order": 0.84, "charge": 0.65}, {"atoms": "Ge2–O1", "group": "OH₂", "length_ang": 1.916, "bond_order": 0.59, "charge": -0.68, "hydrogen_bonds_accepted": 0, "angle_from_the_leaving_atom": 114}, {"atoms": "Ge2–O3", "group": "OH₂", "length_ang": 1.908, "bond_order": 0.62, "charge": -0.68, "hydrogen_bonds_accepted": 0, "angle_from_the_leaving_atom": 112}, {"atoms": "Ge2–Si4", "group": "SiH₃", "length_ang": 2.419, "bond_order": 0.95, "charge": 0.45, "angle_from_the_leaving_atom": 125}]}, {"point": "saddle 2", "what": "Between the two ends of its descents, Ge2–Si5 breaks.", "unstable_mode_per_cm": "218i", "that_mode_mostly_changes": ["Ge2–Si5"], "free_energy_at_25_C_kJ_per_mol": {"ωB97M-V": 89.8, "PBE0-D3(BJ)": 90.2, "r²SCAN-D4": 84.7, "LC-ωPBE-D3(BJ)": 110.5, "ωB97M-V in C-PCM": 85.8}, "energy_without_thermal_terms_by_ωB97M-V_kJ_per_mol": 22.6, "centre": "Ge2", "centre's_charge": 0.61, "centre's_neighbours": [{"atoms": "Ge2–Si5", "group": "SiH₃(O), which leaves", "length_ang": 2.674, "bond_order": 0.57, "charge": 0.78}, {"atoms": "Ge2–O1", "group": "OH₂", "length_ang": 1.964, "bond_order": 0.55, "charge": -0.68, "hydrogen_bonds_accepted": 0, "angle_from_the_leaving_atom": 117}, {"atoms": "Ge2–O3", "group": "OH₂", "length_ang": 1.954, "bond_order": 0.58, "charge": -0.68, "hydrogen_bonds_accepted": 0, "angle_from_the_leaving_atom": 107}, {"atoms": "Ge2–Si4", "group": "SiH₃", "length_ang": 2.452, "bond_order": 0.96, "charge": 0.42, "angle_from_the_leaving_atom": 133}]}, {"point": "intermediate 2", "what": "an intermediate with the bond broken and nothing in its place", "molecules": "GeSiH₇O₂⁺ + SiH₄O₂ + 4 H₂O", "free_energy_at_25_C_kJ_per_mol": {"ωB97M-V": 5.4, "PBE0-D3(BJ)": 19.9, "r²SCAN-D4": 18.0, "LC-ωPBE-D3(BJ)": 40.7, "ωB97M-V in C-PCM": -4.7}, "energy_without_thermal_terms_by_ωB97M-V_kJ_per_mol": -65.1, "centre": "Ge2", "centre's_charge": 0.45, "centre's_neighbours": [{"atoms": "Ge2–Si5", "group": "SiH₃(O), which leaves", "length_ang": 4.429, "bond_order": 0, "charge": 1.01}, {"atoms": "Ge2–O1", "group": "OH₂", "length_ang": 2.025, "bond_order": 0.54, "charge": -0.68, "hydrogen_bonds_accepted": 0, "angle_from_the_leaving_atom": 97}, {"atoms": "Ge2–O3", "group": "OH₂", "length_ang": 2.059, "bond_order": 0.5, "charge": -0.67, "hydrogen_bonds_accepted": 0, "angle_from_the_leaving_atom": 64}, {"atoms": "Ge2–Si4", "group": "SiH₃", "length_ang": 2.499, "bond_order": 1.0, "charge": 0.35, "angle_from_the_leaving_atom": 154}]}, {"point": "saddle 3", "what": "Between the two ends of its descents, Ge2–O6 forms, Ge2–O7 forms, O6–O7 breaks, H12 moves from O1 to O9 and H26 moves from O9 to O7.", "unstable_mode_per_cm": "441i", "that_mode_mostly_changes": ["O6–O7", "Ge2–O6"], "free_energy_at_25_C_kJ_per_mol": {"ωB97M-V": 61.8, "PBE0-D3(BJ)": 61.5, "r²SCAN-D4": 29.7, "LC-ωPBE-D3(BJ)": 106.1, "ωB97M-V in C-PCM": 46.8}, "energy_without_thermal_terms_by_ωB97M-V_kJ_per_mol": 8.1, "centre": "Ge2", "centre's_charge": 0.53, "centre's_neighbours": [{"atoms": "Ge2–Si5", "group": "SiH₃(O), which leaves", "length_ang": 3.148, "bond_order": 0.12, "charge": 0.96}, {"atoms": "Ge2–O1", "group": "OH₂", "length_ang": 2.006, "bond_order": 0.52, "charge": -0.69, "hydrogen_bonds_accepted": 0, "angle_from_the_leaving_atom": 95}, {"atoms": "Ge2–O3", "group": "OH₂", "length_ang": 2.087, "bond_order": 0.44, "charge": -0.69, "hydrogen_bonds_accepted": 0, "angle_from_the_leaving_atom": 135}, {"atoms": "Ge2–Si4", "group": "SiH₃", "length_ang": 2.458, "bond_order": 0.97, "charge": 0.39, "angle_from_the_leaving_atom": 128}, {"atoms": "Ge2–O6", "group": "O(O)(Si)", "length_ang": 2.206, "bond_order": 0.37, "charge": -0.54, "hydrogen_bonds_accepted": 0, "angle_from_the_leaving_atom": 32}], "other_changing_bonds": [{"atoms": "O6–O7", "length_ang": 1.63, "bond_order": 0.81}], "other_imaginary_modes_counted_as_real_per_cm": ["24i"]}, {"point": "the products' complex", "molecules": "GeSi₂H₈O₃ + H₃O⁺ + 4 H₂O", "free_energy_at_25_C_kJ_per_mol": {"ωB97M-V": -445.2, "PBE0-D3(BJ)": -432.2, "r²SCAN-D4": -444.4, "LC-ωPBE-D3(BJ)": -439.2, "ωB97M-V in C-PCM": -453.8}, "energy_without_thermal_terms_by_ωB97M-V_kJ_per_mol": -513.6, "centre": "Ge2", "centre's_charge": 1.31, "centre's_neighbours": [{"atoms": "Ge2–Si5", "group": "SiH₃(O), which leaves", "length_ang": 3.189, "bond_order": 0, "charge": 1.01}, {"atoms": "Ge2–O1", "group": "OH", "length_ang": 1.824, "bond_order": 0.69, "charge": -0.82, "hydrogen_bonds_accepted": 1}, {"atoms": "Ge2–O3", "group": "OH", "length_ang": 1.78, "bond_order": 0.83, "charge": -0.87, "hydrogen_bonds_accepted": 0}, {"atoms": "Ge2–Si4", "group": "SiH₃", "length_ang": 2.395, "bond_order": 0.92, "charge": 0.46}, {"atoms": "Ge2–O7", "group": "O(Si)", "length_ang": 1.808, "bond_order": 0.69, "charge": -0.96, "hydrogen_bonds_accepted": 1}], "imaginary_modes_counted_as_real_per_cm": ["16i"]}], "barrier": {"at_25_C_kJ_per_mol": {"ωB97M-V": 89.8, "PBE0-D3(BJ)": 90.2, "r²SCAN-D4": 84.7, "LC-ωPBE-D3(BJ)": 110.5, "ωB97M-V in C-PCM": 85.8}, "range_over_the_methods_kJ_per_mol": 25.8, "that_range_as_percent_of_ωB97M-V's_barrier": 29, "by_ωB97M-V_it_runs": "from the separate reactants to saddle 2", "its_parts_by_ωB97M-V_kJ_per_mol": {"energy_in_a_vacuum": -89.3, "the_continuum": 111.8, "zero_point_energy": 8.0, "thermal_enthalpy": -3.2, "minus_T_times_entropy": 62.4}, "the_same_rise_by_the_structures'_B3LYP-D4_kJ_per_mol": 80.5}, "rates": [{"celsius": 25, "barrier_by_ωB97M-V_kJ_per_mol": 89.8, "log10_of_the_rate_per_second_with_1_mol_per_L_of_etchant_with_its_parts_together": {"ωB97M-V": -2.9, "PBE0-D3(BJ)": -3.0, "r²SCAN-D4": -2.0, "LC-ωPBE-D3(BJ)": -6.6, "ωB97M-V in C-PCM": -2.2}}, {"celsius": 80, "barrier_by_ωB97M-V_kJ_per_mol": 101.4, "log10_of_the_rate_per_second_with_1_mol_per_L_of_etchant_with_its_parts_together": {"ωB97M-V": -2.1, "PBE0-D3(BJ)": -2.2, "r²SCAN-D4": -1.4, "LC-ωPBE-D3(BJ)": -5.2, "ωB97M-V in C-PCM": -1.5}}], "net_reaction": {"about": "That bond's reaction with the neutral reagent, between separate molecules in the continuum with no explicit water, each at 1 mol/L but for water, which is pure. The path's own products may differ from these, as by taking up water. Against eight measured equilibria, ωB97M-V's net reactions are 28 kJ/mol (109%) too favourable for the four in which HF replaces a borate's OH, and 6 (47%) off on average for the rest.", "smiles": "OO + [OH][Ge]([OH])([SiH3])[SiH3] >> O + [OH][Ge]([OH])([SiH3])[O][SiH3]", "free_energy_at_25_C_kJ_per_mol": {"ωB97M-V": -456.6, "PBE0-D3(BJ)": -434.8, "r²SCAN-D4": -448.8, "LC-ωPBE-D3(BJ)": -449.6, "CCSD(T)": -465.3, "ωB97M-V in C-PCM": -457.1}, "energy_without_thermal_terms_by_ωB97M-V_kJ_per_mol": -472.5}, "other_saddles_or_held_points": {"about": "These are the structures' own B3LYP-D4 energies, with no thermal terms, above the reactants' complex. None is on the paths above.", "list": [{"between": ["the reactants' complex", "a side reaction's product"], "is_a_saddle": true, "energy_kJ_per_mol": 49.3, "changing_bonds_ang": ["O–Ge 2.33", "Ge–O 2.06", "O–H 1.58", "O–H 1.35", "O–H 1.03", "O–H 1.11"]}, {"between": ["intermediate 2", "an intermediate with the bond broken and nothing in its place"], "is_a_saddle": true, "energy_kJ_per_mol": 60.2, "changing_bonds_ang": ["O–H 2.17"]}, {"between": ["the products' complex", "an intermediate with the bond broken and nothing in its place"], "is_a_saddle": true, "energy_kJ_per_mol": 66.9, "changing_bonds_ang": ["Ge–O 2.68", "O–O 1.54"]}, {"between": ["the products' complex", "an intermediate with the bond broken and nothing in its place"], "is_a_saddle": true, "energy_kJ_per_mol": 81.3, "changing_bonds_ang": ["Ge–O 2.71", "O–O 1.59", "O–H 1.05", "O–H 1.46"]}, {"between": ["the reactants' complex", "an intermediate with the bond whole"], "is_a_saddle": true, "energy_kJ_per_mol": 83.8, "changing_bonds_ang": ["O–H 1.27", "Si–O 1.97", "O–H 1.50", "O–H 1.16", "O–H 1.04"]}, {"between": ["intermediate 2", "an adduct"], "is_a_saddle": true, "energy_kJ_per_mol": 89.8, "changing_bonds_ang": ["Ge–Si 2.44", "Ge–O 2.14", "Si–O 2.07"]}, {"between": ["an intermediate with the bond whole", "an intermediate with the bond broken and nothing in its place"], "is_a_saddle": true, "energy_kJ_per_mol": 89.8, "changing_bonds_ang": ["Ge–Si 2.59", "Si–O 1.83"]}, {"between": ["intermediate 2", "a side reaction's product"], "is_a_saddle": true, "energy_kJ_per_mol": 104.6, "changing_bonds_ang": ["O–H 1.04", "Ge–Si 2.56", "O–H 1.03", "Si–H 1.59", "O–O 1.73", "O–H 1.70", "O–H 1.48", "O–H 1.50"]}, {"between": ["the products' complex", "an adduct"], "is_a_saddle": true, "energy_kJ_per_mol": 112.4, "changing_bonds_ang": ["Ge–Si 2.47", "Ge–O 2.05", "Si–O 2.44", "O–O 1.60"]}, {"between": ["the products' complex", "an adduct"], "is_a_saddle": true, "energy_kJ_per_mol": 113.0, "changing_bonds_ang": ["O–H 1.07", "Ge–Si 2.39", "Si–O 2.40", "O–O 1.46", "O–H 1.41"]}]}, "starts_in_the_search": 14096, "series": ["Ge–SiH₃, with OH or SiH₃ on the centre, in which what changes is the number of SiH₃ groups on the centre", "Ge(SiH₃)–SiH₃, with H or OH on the centre, in which what changes is the number of OH groups on the centre", "Ge(SiH₃)–SiH₃, with OH or F on the centre, in which what changes is the number of F groups on the centre", "M(OH)₂ with two M′H₃ groups, one of which leaves, in which what changes is the elements M and M′", "Ge(SiH₃)(OH)₂–SiH₃ with each etchant"], "structures_ang": {"the separate cluster": ["O -0.869 -1.745 0.795", "Ge -0.064 -0.153 0.389", "O 0.074 0.758 1.970", "Si 2.197 -0.765 -0.128", "Si -1.464 1.079 -1.136", "H -1.830 -1.659 0.901", "H -0.764 1.171 2.234", "H 2.761 -1.532 1.010", "H 2.994 0.466 -0.354", "H 2.204 -1.599 -1.355", "H -0.835 2.392 -1.423", "H -1.609 0.303 -2.392", "H -2.795 1.282 -0.510"], "the reactants' complex": ["O -2.086 0.806 -0.474", "Ge -1.856 -0.892 0.219", "O -0.107 -1.297 -0.113", "Si -3.076 -2.473 -1.120", "Si -2.199 -0.597 2.581", "O 0.148 2.490 1.257", "O -0.104 2.510 -0.159", "O 1.861 1.605 -1.588", "O 0.836 -0.516 -2.478", "O 1.530 0.183 1.510", "O 3.779 0.832 0.040", "H -2.282 0.803 -1.425", "H 0.507 -0.813 0.494", "H -4.529 -2.200 -0.997", "H -2.644 -2.327 -2.532", "H -2.770 -3.838 -0.628", "H -2.049 -1.917 3.240", "H -3.571 -0.076 2.798", "H -1.197 0.356 3.112", "H 0.665 1.648 1.387", "H -0.881 1.875 -0.275", "H 1.123 1.982 -0.993", "H 1.477 0.719 -2.000", "H 2.631 1.345 -0.992", "H 0.469 -0.905 -1.634", "H 1.483 -1.158 -2.812", "H 1.692 -0.134 2.412", "H 2.416 0.333 1.106", "H 4.357 0.133 -0.309", "H 4.377 1.523 0.371"], "saddle 1": ["O 0.971 -0.614 0.547", "Ge 0.277 0.812 -0.437", "O -1.454 0.899 0.395", "Si 1.328 2.810 0.436", "Si -0.013 0.311 -2.808", "O 0.181 -1.605 -2.534", "O -1.017 -2.273 -2.064", "O 1.292 -0.109 3.153", "O 1.814 -2.442 -0.759", "O -1.267 0.935 2.944", "O -2.879 -1.044 -0.440", "H 1.442 -1.586 -0.012", "H -1.426 0.929 1.426", "H 0.486 3.980 0.090", "H 1.472 2.695 1.907", "H 2.660 2.931 -0.203", "H -1.382 0.019 -3.318", "H 1.280 0.112 -3.526", "H -0.082 1.837 -3.013", "H -0.352 0.612 3.124", "H -1.410 -2.612 -2.888", "H -2.083 0.141 0.095", "H 1.423 -0.865 3.749", "H 2.006 0.514 3.366", "H 1.219 -2.211 -1.567", "H 1.527 -3.310 -0.431", "H -3.627 -0.748 -0.983", "H -1.304 1.832 3.311", "H -2.252 -1.475 -1.071", "H 1.169 -0.476 1.514"], "intermediate 1": ["O 1.148 -0.668 0.488", "Ge 0.478 0.790 -0.559", "O -1.165 1.090 0.362", "Si 1.844 2.612 0.258", "Si 0.106 0.244 -2.917", "O -0.285 -1.585 -2.604", "O -1.671 -1.875 -2.292", "O 1.233 -0.341 3.086", "O 0.830 -2.915 -0.590", "O -0.928 1.369 2.879", "O -2.938 -0.611 -0.249", "H 1.002 -1.641 0.147", "H -1.100 1.232 1.384", "H 1.158 3.891 -0.041", "H 2.042 2.455 1.719", "H 3.146 2.546 -0.449", "H -1.263 0.383 -3.498", "H 1.331 -0.323 -3.557", "H 0.499 1.723 -3.131", "H -0.138 0.814 3.081", "H -2.115 -1.811 -3.156", "H -1.913 0.400 0.158", "H 1.115 -1.134 3.636", "H 2.078 0.047 3.368", "H 0.422 -2.522 -1.414", "H 0.143 -3.474 -0.195", "H -3.066 -1.271 0.450", "H -0.684 2.274 3.132", "H -2.495 -1.093 -0.991", "H 1.185 -0.602 1.495"], "saddle 2": ["O 0.839 -0.673 0.666", "Ge 0.288 0.799 -0.510", "O -1.430 0.982 0.404", "Si 1.428 2.702 0.535", "Si -0.238 0.180 -3.058", "O 0.141 -1.497 -2.523", "O -1.032 -2.217 -2.081", "O 1.292 -0.121 3.195", "O 2.063 -2.386 -0.803", "O -1.254 0.997 2.969", "O -2.923 -0.961 -0.419", "H 1.394 -1.399 0.213", "H -1.394 1.009 1.428", "H 0.923 3.955 -0.082", "H 1.216 2.753 2.004", "H 2.879 2.570 0.248", "H -1.291 -0.336 -3.992", "H 1.087 0.400 -3.686", "H -0.801 1.577 -2.913", "H -0.350 0.655 3.160", "H -1.367 -2.621 -2.903", "H -2.078 0.248 0.120", "H 1.400 -0.876 3.797", "H 2.035 0.474 3.387", "H 1.430 -2.175 -1.534", "H 1.907 -3.317 -0.582", "H -3.673 -0.669 -0.961", "H -1.274 1.893 3.340", "H -2.323 -1.432 -1.039", "H 1.107 -0.514 1.620"], "intermediate 2": ["O -0.700 -1.739 0.612", "Ge 1.141 -1.401 1.385", "O 1.094 0.603 0.916", "Si 0.237 -0.929 3.667", "Si 3.096 -0.278 -2.427", "O 2.365 0.905 -1.451", "O 1.747 1.884 -2.329", "O -0.847 -1.457 -1.960", "O -2.841 -0.389 1.510", "O -0.811 1.279 -1.972", "O -1.286 1.692 0.678", "H -1.499 -1.260 0.967", "H 0.196 1.059 0.882", "H 1.333 -0.375 4.513", "H -0.896 0.040 3.722", "H -0.223 -2.186 4.326", "H 4.067 0.375 -3.331", "H 3.753 -1.151 -1.433", "H 2.056 -0.995 -3.198", "H -0.737 -1.673 -0.403", "H 0.769 1.683 -2.209", "H -1.480 2.554 1.076", "H -0.827 -0.473 -2.062", "H -0.068 -1.784 -2.435", "H -3.059 -0.471 2.453", "H -3.664 -0.587 1.033", "H -1.428 1.739 -2.561", "H -1.078 1.517 -1.049", "H 1.537 0.768 0.043", "H -1.949 1.053 1.036"], "saddle 3": ["O -0.028 0.916 -0.437", "Ge -0.062 -0.590 0.887", "O -2.131 -0.605 0.609", "Si -0.082 0.904 2.839", "Si 2.379 -2.124 -0.378", "O 2.124 -0.775 0.659", "O 3.535 0.028 0.803", "O -2.536 -1.915 -1.711", "O 2.294 2.091 -0.523", "O -3.192 1.792 0.281", "O -0.742 -0.059 -2.748", "H 0.864 1.398 -0.486", "H -2.355 -1.119 -0.213", "H 1.158 1.727 2.847", "H -1.257 1.815 2.833", "H -0.114 0.099 4.090", "H 1.976 -3.375 0.300", "H 1.631 -1.942 -1.641", "H 3.830 -2.147 -0.653", "H -2.255 -2.845 -1.700", "H 3.507 0.139 1.772", "H -3.434 -1.925 -2.079", "H -2.553 0.303 0.503", "H -1.370 -0.769 -2.479", "H 2.312 2.923 -0.026", "H 2.846 1.460 -0.001", "H -3.623 2.129 1.082", "H -2.459 2.408 0.118", "H -0.008 -0.519 -3.184", "H -0.256 0.579 -1.365"], "the products' complex": ["O -1.235 0.903 1.779", "Ge -1.587 -0.756 1.105", "O -0.425 -1.903 1.811", "Si -3.857 -1.492 1.314", "Si -1.606 0.473 -1.838", "O 1.257 1.544 1.456", "O -1.035 -0.467 -0.592", "O 1.493 2.584 -0.834", "O 1.493 -1.455 -1.169", "O 2.145 -0.878 1.371", "O 2.460 0.728 -2.523", "H -1.565 1.028 2.685", "H 0.508 -1.588 1.767", "H -4.188 -1.500 2.756", "H -3.933 -2.846 0.722", "H -4.686 -0.521 0.567", "H -1.653 1.899 -1.437", "H -2.972 0.031 -2.214", "H -0.681 0.290 -2.976", "H 0.268 1.366 1.609", "H 0.550 -1.231 -0.995", "H 1.890 1.931 -1.475", "H 2.086 3.351 -0.832", "H 1.366 1.979 0.514", "H 2.114 -1.175 0.425", "H 1.494 -2.352 -1.537", "H 1.696 0.625 1.434", "H 3.005 -1.143 1.732", "H 3.429 0.691 -2.525", "H 2.170 -0.117 -2.101"]}, "run_times": ["search by a learned potential (OrbMol-v2) plus a model of solvation, 3 runs (30 atoms): 323 to 1,111 s each on 32 vCPUs (AMD EPYC, Intel Xeon).", "convergence of saddles, with the descents to their ends, by B3LYP-D4 in C-PCM water, in PySCF, 16 runs (30 atoms): 329 to 2,402 s each on 16 vCPUs (AMD EPYC, Intel Xeon).", "relaxation of the lowest candidates by B3LYP-D4 in C-PCM water, in PySCF, 6 runs (30 atoms): 85 to 474 s each on 16 vCPUs (AMD EPYC).", "vibrations by B3LYP-D4 in C-PCM water, in PySCF, 8 runs (30 atoms): 658 to 1,180 s each on 32 vCPUs (AMD EPYC, Intel Xeon).", "def2-TZVPD single points in PySCF, in four functionals in SMD water, and in ωB97M-V also in C-PCM and a vacuum, 19 runs (30 atoms): 553 to 1,779 s each on 8 vCPUs (AMD EPYC, Intel Xeon).", "search by a learned potential (OrbMol-v2) plus a model of solvation, 4 runs (13 to 17 atoms): 35 to 549 s each on 16 vCPUs (AMD EPYC, Intel Xeon).", "relaxation of the lowest candidates by B3LYP-D4 in C-PCM water, in PySCF, 9 runs (3 to 17 atoms): 17 to 216 s each on 4 vCPUs (AMD EPYC).", "vibrations by B3LYP-D4 in C-PCM water, in PySCF, 3 runs (13 to 17 atoms): 110 to 222 s each on 16 vCPUs (AMD EPYC, Intel Xeon).", "search by a learned potential (OrbMol-v2) plus a model of solvation, 2 runs (3 to 4 atoms): 10 to 60 s each on 4 vCPUs (AMD EPYC).", "vibrations by B3LYP-D4 in C-PCM water, in PySCF, 2 runs (3 to 4 atoms): 7 to 13 s each on 4 vCPUs (AMD EPYC).", "def2-TZVPD single points in PySCF, in four functionals in SMD water, and in ωB97M-V also in C-PCM and a vacuum, 5 runs (3 to 17 atoms): 18 to 254 s each on 4 vCPUs (AMD EPYC)."]}